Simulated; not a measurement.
{"formula": "CsNaPdH2", "space_group": "I4mm", "property": "refractive index and optical absorption", "method": {"name": "r²SCAN by independent particles, moved to HSE06's gap, without excitons, local fields, phonons or spin–orbit coupling", "program": "dft", "known_error": "In our tests on 54 crystals with direct gaps over 1.2 eV, it missed the refractive index measured below the gap by 3% on average, while Abbe numbers were about a quarter too high, and absorption near the edge was often only half the measured."}, "notes": ["The onsets share the error of HSE06's gap. In our tests on nine compounds of Pd, Pt or Ir without moments, none an oxide, fluoride or chloride, HSE06 missed the measured gap by 0.3 eV on average, either way.", "Coordinates of k are in the reciprocal axes of the conventional cell."], "values": {"refractive_index_at_long_wavelengths": 2.45, "electronic_permittivity": 6.13, "refractive_index_at_589_nm": 2.93, "refractive_index_at_589_nm_by_polarisation": {"across c": 3.35, "along c": 2.09}, "birefringence_at_long_wavelengths": 0.693, "birefringence_at_589_nm": 1.265, "abbe_number": null, "onset_of_direct_absorption_at_1_per_μm_eV": 1.61, "onset_above_band_gap_eV": 0.79, "onset_of_direct_absorption_at_10_per_μm_eV": 1.62, "direct_absorption_at_589_nm_per_μm": 28, "efficiency_of_an_ideal_solar_cell_0.5_μm_thick_by_direct_absorption_percent": 11.8}, "structure": {"cell": {"a": 3.94, "c": 14.491}, "sites": [["Cs", "2a", 0, 0, 0], ["Na", "2a", 0, 0, 0.2448], ["Pd", "2a", 0, 0, 0.6762], ["H", "2a", 0, 0, 0.56], ["H", "2a", 0, 0, 0.7909]], "relaxed_in": "r²SCAN", "starting_structure": "a calculated one from the Open Quantum Materials Database"}, "ground_state": {"method": "r²SCAN", "program": "dft", "energy_above_hull_meV_per_atom": 81, "magnetic_order": "none"}, "notes_on_the_results": {"notes": ["Every transition is moved up by 0.44 eV, which makes the least direct gap 1.61 eV, as in HSE06. The band gap in HSE06 is 0.81 eV, and without phonons nothing is absorbed between the two.", "The transition across r²SCAN's least direct gap, at a point near k = (0.5, 0, 0.04), is allowed: its Kane energy 2|p|²/m is 2.19 eV, as a mean over polarisations (3.2 across c and 0.15 along c).", "The polarisations' onsets lie close together: their spread, from where one reaches 1 per μm to where all do, is 0.02 eV.", "Up to 9 eV, the mean ε₂, smoothed by 0.1 eV, has peaks of 9.5 at 2.2 eV, 3.7 at 3.2 eV, 3.5 at 5.4 eV and 2.6 at 7.4 eV.", "Light of 589 nm lies above the direct gap, so the index there is the real part of a complex one, which we haven't tested and which can change fast with the wavelength. The mean index doesn't rise from 656 nm to 486, where it is 2.86 and 1.67, so it has no Abbe number.", "The mean indices, the absorption, its onsets and the efficiency are from n and k averaged over the three principal polarisations, whose permittivities are the eigenvalues of the complex tensor. The electronic permittivity is the mean of those eigenvalues in the static limit, and so needn't be the mean index squared. At 589 nm the three polarisations have indices of 2.09, 3.35 and 3.35, and coefficients 4πk/λ of 1.0, 42 and 42 per μm. Where the polarisations differ much, a real film or powder can be far from their mean, depending on its grains' size and orientation.", "Sunlight (AM1.5G) offers 53.7 mA/cm² above the band gap of 0.81 eV, of which a film 500 nm thick on a mirror, with no reflection at its front, absorbs 25.3 by direct transitions. With only the radiative loss of a perfect absorber with that gap, a film's efficiency would be 11.8%. With so indirect a gap a real film also absorbs with a phonon's help, as silicon does, and could be far more efficient.", "The remaining notes are on the crystal's structure and ground state.", "At its size, the gap in r²SCAN is typically 20 to 40% too narrow, by our tests, and can be under half the real one."]}, "run_times": {"this_property": ["HSE06 single point with band energies (5 atoms, 147 k-points, bands at 4 k-points): 11 s on 16 vCPUs (Intel Xeon).", "HSE06 single point (5 atoms, 147 k-points): 11 s on 16 vCPUs (Intel Xeon).", "r²SCAN single point with independent-particle optics (5 atoms, 400 k-points, 200-point k-mesh for the optics, 46 bands, k·p interpolation between the k-points): 44 s on 4 vCPUs (Intel Xeon).", "r²SCAN single point with independent-particle optics (5 atoms, 400 k-points, 1 k-point for the optics, 13 empty bands): 19 s on 4 vCPUs (Intel Xeon).", "Together these used 10 vCPU-minutes."]}}